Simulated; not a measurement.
{"formula": "Na2NiInF7", "space_group": "Pnma", "property": "magnetic ground state among collinear orders", "method": {"name": "r²SCAN+U (U = 2.4 eV on Ni)", "program": "dft", "known_error": "On oxides and halides with a U in our tests, it told rightly whether a magnet has a net moment or is an antiferromagnet in 158 of 184, missed measured ordered moments by 0.3 μB on average, and gave an order to 10 of 11 that really have none. Its competing phases and elements may have used any of our builds. Put on one zero, their energies agreed within 0.13 meV per atom in nine of ten, but about one magnetic run in fifty ended in another state."}, "notes": ["The moments are spins alone, and a site's is that within a sphere whose radius is about 0.4 of its atom's shortest bond.", "In our tests on five chlorides and bromides, the gap in r²SCAN with a U was up to 1.5 eV too narrow. We have tested no fluoride, whose gap may be several eV too narrow."], "caution": "Some of these results are doubtful; see the notes after them.", "values": {"magnetic_order": "antiferromagnetic", "kind_of_order_is_decided_in_this_method": true, "net_moment_μB_per_formula_unit": 0.0, "site_moments_μB": {"Ni": [1.74, -1.74]}, "list_of_orders": [{"order": "the ground state's order (spins opposed in all of the Ni–Ni pairs at 3.66 Å, all at 6.34 Å and none at 7.46 Å)", "energy_meV_per_magnetic_atom": -6.2}, {"order": "spins opposed in all of the Ni–Ni pairs at 3.66 Å, half at 6.34 Å and none at 7.46 Å", "energy_meV_per_magnetic_atom": -6.1}, {"order": "spins opposed in all of the Ni–Ni pairs at 3.66 Å, half at 6.34 Å and all at 7.46 Å", "energy_meV_per_magnetic_atom": -6.1}, {"order": "spins opposed in all of the Ni–Ni pairs at 3.66 Å, none at 6.34 Å and none at 7.46 Å", "energy_meV_per_magnetic_atom": -5.9}, {"order": "parallel spins", "energy_meV_per_magnetic_atom": 0}]}, "measured": ["Measured on Na2NiInF7 (Imma): saturation moment per atom 0.00245 μB (spontaneous moment, extrapolated to 0 K, magnetisation)."], "structure": {"cell": {"a": 10.249, "b": 7.311, "c": 7.458}, "sites": [["Na", "4a", 0, 0, 0], ["Na", "4c", 0.232, 0.25, 0.2542], ["Ni", "4b", 0, 0, 0.5], ["In", "4c", 0.2279, 0.25, 0.7271], ["F", "4c", 0.0742, 0.25, 0.4894], ["F", "4c", 0.1387, 0.25, 0.9781], ["F", "4c", 0.3472, 0.25, 0.5055], ["F", "8d", 0.1325, 0.5528, 0.3119], ["F", "8d", 0.128, 0.509, 0.7022]], "relaxed_in": "r²SCAN+U (U = 2.4 eV on Ni)", "starting_structure": "a calculated one from the Materials Project"}, "ground_state": {"method": "r²SCAN+U", "program": "dft", "energy_above_hull_meV_per_atom": 0}, "notes_on_the_results": {"notes": ["By their coarse meshes of k-points, the list's energies can be several meV off.", "Spins are opposed in all of the Ni–Ni pairs at 3.66 Å. The spins form alternating (110) layers, 3.0 Å apart.", "This is the lowest state found from 16 collinear starts. The list's distances and energies, per Ni, are from rougher runs with fewer k-points, on the structure relaxed from parallel spins. With the full k-points, and relaxed only where that promised a gain, this state lies 6.2 meV per Ni below parallel spins. Relaxing this order promised next to no gain, so its structure is the one to which the parallel start relaxed. The list leaves out further states, from −3.3 up."]}}